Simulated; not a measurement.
{"formula": "RuP4", "space_group": "P-1", "property": "point defect", "of": {"defect": "Si on P's site", "site": ["P", "2i", 0.2059, 0.7042, 0.8759]}, "method": {"name": "HSE06 supercell at one k-point, with the atoms held where r²SCAN left them after a search in PBEsol, and corrected for its size", "program": "VASP 6.6.1, with our DFT code for the band gap and the permittivities, and pydefect 0.10.1 for the correction"}, "notes": ["Charges from +1 to −1 were calculated, in a supercell of 75 atoms whose images lie 10.2 Å apart. There, at one mean-value k-point, away from Γ, VASP relaxed ten defect structures with PBEsol, and then, with r²SCAN, the best at each charge that the defect held. A relaxation stops, often at its first step in the second functional, once it is predicted to gain under 4 meV more in the first or 8 meV in the second, and that gain is counted. One that runs out of steps may have up to 50 meV left. The size correction (after Kumagai and Oba) uses a static permittivity of 17.8 to 19.6 by axis. Of three sites it is on the one that is lowest at a charge of −1, by 0.07 and 0.15 eV in PBEsol. Its other charges were started only there, and on another site its levels may differ. Of the six sites that P has, only three were calculated.", "This method has missed carriers that trap themselves on low-spin Co in its oxides, so it may miss one on Ru here, and a level near a band edge may in truth be deeper.", "Only the nearest neighbours are listed, so longer bonds may be left out.", "The remaining notes are on the crystal's structure and ground state.", "The gap in r²SCAN is typically 20 to 30% too narrow, by our tests."], "caution": "Some of these results are doubtful; see the notes after them.", "values": {"host_band_gap_eV": 1.93, "stable_charges": [0, -1], "further_charges_may_be_stable": true, "transition_levels": [{"charges": "0/-1", "above_valence_band_eV": null, "below_conduction_band_eV": null}]}, "structure": {"cell": {"a": 4.732, "b": 7.17, "c": 7.548, "alpha": 111.1, "beta": 90.37, "gamma": 100.52}, "sites": [["Ru", "1a", 0, 0, 0], ["Ru", "2i", 0.0587, 0.6265, 0.3291], ["P", "2i", 0.1787, 0.1616, 0.7849], ["P", "2i", 0.2059, 0.7042, 0.8759], ["P", "2i", 0.273, 0.4272, 0.4508], ["P", "2i", 0.3409, 0.914, 0.5625], ["P", "2i", 0.3912, 0.1691, 0.2316], ["P", "2i", 0.4016, 0.6317, 0.0993]], "relaxed_in": "r²SCAN", "starting_structure": "a measured one from the Crystallography Open Database"}, "ground_state": {"method": "r²SCAN", "program": "our DFT code", "energy_above_hull_meV_per_atom": 0, "magnetic_order": "none"}, "notes_on_the_results": {"notes": ["VASP then ran HSE06 on three of the defect's structures and on the perfect cell, with the atoms held. Those are the states that were stable in r²SCAN or might become so, and the hybrid hasn't tested any other charge. The valence-band top is the perfect cell's highest level, moved by r²SCAN's step from its k-point to the true top, and the gap of 1.9 eV is HSE06's by our DFT code.", "A carrier is widely spread in the hybrid. In so small a cell its exchange with itself and the size correction then make its level too deep, so that isn't settled. In our tests such acceptors came out 0.15 to 0.35 eV deeper than measured.", "A charge of +1 isn't counted, since its last carriers are probably the band's own, which only so small a cell holds near the defect.", "As the Fermi level rises through the gap, the defect's charge seems to go from +1 to 0, then −1. (+1/0) isn't settled, and came out 0.10 eV above the valence-band top and 1.82 eV below the conduction-band bottom. (0/−1) isn't settled, and came out 0.32 eV above the valence-band top and 1.60 eV below the conduction-band bottom.", "Counting from the valence-band top, the study from r²SCAN's energies, in the same gap, has (0/−1) at 0.14 eV.", "At a charge of −1, it has 2 P at 2.22 to 2.30 Å and 2 Ru at 2.40 to 2.44 Å, where P had 2 P at 2.18 to 2.24 Å and 2 Ru at 2.38 to 2.42 Å. At a charge of 0, with one unpaired electron and 49% of the atoms' spin on two Ru, it has 2 P at 2.26 to 2.29 Å and 2 Ru at 2.37 to 2.45 Å, where P had 2 P at 2.18 to 2.24 Å and 2 Ru at 2.38 to 2.42 Å. At a charge of +1, it has 2 P at 2.28 to 2.31 Å and 2 Ru at 2.34 to 2.45 Å, where P had 2 P at 2.18 to 2.24 Å and 2 Ru at 2.38 to 2.42 Å.", "At a charge of +1 and 0 a carrier has a wide orbital, which in so small a cell gains up to 0.11 eV too much by exchange with itself, so it may be bound that much less."], "on_the_method": {"known_error": "Only two deep acceptors' levels were checked, which were 0.06 and 0.13 eV deeper than measured."}}, "run_times": {"this_property": ["Our DFT code, r²SCAN single point (15 atoms, 45 k-points): 9 s on 4 vCPUs (AMD EPYC).", "Our DFT code, HSE06 single point with band energies (15 atoms, 72 k-points, bands at 8 k-points): 4.9 min on 16 vCPUs (AMD EPYC).", "Our DFT code, r²SCAN single point with band energies (15 atoms, 96 k-points, bands at 4 k-points): 10 s on 16 vCPUs (Intel Xeon).", "Our DFT code, r²SCAN DFPT Γ-point phonons, permittivity and Born charges with their ground state (15 atoms, 72 k-points, 240-point k-mesh for the density and further k-points of its own for the field's response): 2.2 min on 16 vCPUs (AMD EPYC).", "pydefect, finite-size charge corrections, 12 runs: 2 to 3 s each on 4 vCPUs (AMD EPYC), summing to 26 s.", "Its runs, timed or not, include those on the perfect crystal, and the semilocal search for the defect's structures."]}}